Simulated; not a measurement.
{"material": "amorphous N₅₅Si₃₀B₁₅ at 2.854 g/cm³", "nominal_atomic_percent": {"B": 15.0, "N": 55.0, "Si": 30.0}, "how_its_cells_were_made": "Learned potentials (NEPs) cooled 6 melts of about 100 atoms (starting temperature 5000 to 6100 K) at 11 to 200 K/ps, at the stated density. Of several coolings of each, the amorphous one of lowest energy was annealed by the learned potential PET-MAD. The amorphous ones were 6 from the NEP fitted to PBEsol. VASP, in r²SCAN+rVV10 without spin, then relaxed each glass's atoms at 0 K. Springs hindered gas molecules from forming while it was hot. The density is an input. So fast a quench leaves far more dangling bonds than a real film has, and the composition may really crystallise or unmix.", "cell": "Number 2 of 6. One cell's values scatter about the glass's.", "atoms_in_the_cell": {"B": 15, "N": 55, "Si": 30}, "structure": {"method": "A learned potential's quench, last relaxed in r²SCAN+rVV10 by our DFT code.", "cubic_cell_side_angstrom": 10.108, "positions_angstrom": {"B": [[6.39, 2.18, 9.11], [0.5, 2.53, 6.02], [8.95, 8.92, 8.85], [6.61, 3.7, 0.6], [2.79, 8.87, 3.23], [0.54, 7.58, 7.49], [4.59, 4.21, 2.36], [8.6, 2.19, 1.42], [1.49, 0.84, 4.69], [1.06, 7.71, 2.75], [0.28, 1.17, 9.96], [1.82, 9.6, 0.92], [5.39, 9.03, 7.63], [8.07, 6.17, 6.4], [3.64, 5.78, 8.94]], "N": [[2.95, 9.74, 10.07], [1.21, 1.26, 8.82], [5.53, 6.0, 5.2], [1.29, 8.79, 7.08], [8.02, 6.33, 0.65], [1.05, 1.19, 6.09], [3.29, 4.38, 6.13], [5.58, 3.44, 1.61], [5.49, 8.94, 9.05], [9.64, 2.82, 4.93], [0.56, 0.16, 0.81], [9.07, 8.42, 2.52], [8.62, 1.29, 2.49], [3.94, 8.88, 7.4], [4.47, 3.95, 3.77], [0.65, 7.46, 4.18], [2.54, 2.08, 4.27], [2.79, 4.57, 9.01], [7.15, 6.76, 2.88], [6.49, 9.29, 6.77], [3.68, 2.1, 7.82], [0.32, 0.47, 3.9], [0.96, 4.06, 1.19], [8.06, 3.75, 1.21], [2.81, 9.66, 4.57], [1.7, 4.91, 4.12], [9.6, 7.65, 8.54], [3.03, 7.06, 5.61], [6.07, 1.3, 0.15], [6.38, 3.66, 9.26], [9.39, 5.37, 3.19], [8.04, 7.15, 5.29], [9.12, 10.08, 7.91], [9.35, 2.13, 0.15], [8.85, 4.97, 6.14], [7.41, 6.08, 7.76], [5.85, 8.78, 4.19], [6.31, 8.89, 1.48], [7.85, 0.69, 5.33], [0.98, 3.47, 7.0], [3.57, 4.99, 1.61], [5.9, 3.71, 6.46], [7.29, 4.22, 3.86], [4.61, 0.69, 2.64], [1.67, 9.03, 2.32], [8.1, 9.03, 9.99], [9.57, 4.86, 8.93], [3.3, 2.31, 0.53], [0.83, 6.3, 6.84], [5.08, 1.17, 5.4], [3.47, 6.96, 9.84], [4.68, 5.82, 7.89], [3.8, 8.0, 2.57], [1.47, 6.63, 1.92], [6.6, 1.55, 7.82]], "Si": [[9.62, 3.83, 0.17], [2.88, 1.28, 9.26], [4.15, 5.92, 6.24], [1.52, 6.34, 5.19], [3.84, 8.55, 9.18], [9.07, 7.23, 3.84], [0.02, 4.84, 7.3], [7.7, 0.41, 7.09], [4.86, 1.86, 1.31], [8.82, 4.27, 4.6], [5.17, 9.09, 2.64], [6.3, 10.02, 5.24], [7.75, 7.9, 1.41], [8.57, 6.31, 9.1], [0.92, 5.14, 2.57], [9.94, 9.99, 2.39], [3.86, 1.03, 4.2], [6.53, 9.7, 0.02], [3.15, 6.71, 1.45], [2.79, 8.66, 6.16], [5.23, 2.12, 6.86], [0.66, 0.27, 7.45], [2.64, 3.94, 0.53], [2.9, 3.76, 4.54], [6.17, 4.82, 7.87], [7.84, 5.25, 2.31], [5.87, 4.33, 4.8], [2.69, 3.57, 7.53], [6.5, 7.19, 4.44], [9.0, 1.36, 4.23]]}}, "density": {"method": "It's an input.", "g_per_cm3": 2.85}, "pressure": {"method": "The static pressure at that density, in r²SCAN+rVV10 by our DFT code.", "known_error": "It was within 1.5 GPa of VASP's in 19 films. It depends on the quench, and isn't a prediction of a deposited film's stress.", "gpa": -5.6}, "thermal_conductivity": {"method": "Calculated by the harmonic theory of Allen and Feldman, in r²SCAN+rVV10 without spin, by our plane-wave PAW DFT code. That relaxed the cell's atoms again at its volume, to 0.003 eV/Å, and found its force constants by perturbation theory, at 500 eV and the k-point (¼, ¼, ¼). They were interpolated to 4×4×4 wavevectors, with the long-ranged forces of the Born charges. A mode's diffusivity sums its couplings to the others by the heat flux, and we gave that sum's delta function a Gaussian's standard deviation of 2 meV, which is four spacings of the lower half of the modes. The modes have Bose–Einstein statistics, and the structure is frozen at every temperature. Anharmonicity, the long free paths of sound waves, any electrons' heat and a film's interfaces are left out.", "known_error": "It failed its check, and can read far too low. For 17 films of silicon nitride, silicon and carbon at room temperature, it gave a median 0.7 of the measured value, and 0.4 to 1.0 for eight in ten. It told them apart no better than one constant does. Hydrogenated silicon came out at a third of the measured value, and a bulk diamond-like carbon at under a tenth. Three carbon films read 0.8 to 1.5 at room temperature, and 0.4 to 0.9 at 100 K.", "cautions": ["Some of these results are doubtful; see the notes after them."], "at_300_k_w_per_m_k": 1.48, "along_x_y_and_z_at_300_k_w_per_m_k": [1.37, 1.44, 1.64], "by_temperature_w_per_m_k": {"100 K": 0.501, "150 K": 0.839, "200 K": 1.11, "250 K": 1.32, "300 K": 1.48, "400 K": 1.7, "500 K": 1.84, "600 K": 1.93}, "notes_on_the_results": {"cautions": ["In this cell, halving or doubling the Gaussian changes the value at 100 K by 20%."]}}, "dielectric_response": {"method": "Perturbation theory in r²SCAN+rVV10 by our DFT code, on a shifted 2×2×2 mesh, with the ions' part from the harmonic modes at Γ. One soft mode can dominate that part in a cell.", "known_error": "These weren't checked against measurements, and defect levels in a quenched cell's gap can inflate them. In 16 cells the electronic constant was a median 7% above that of a method in VASP, and the static one 11%.", "electronic_dielectric_constant": 4.19, "static_dielectric_constant": 9.44, "mean_born_charges_e": {"B": 2.19, "N": -2.43, "Si": 3.35}}, "run_times": ["r²SCAN+rVV10 relaxation, perturbation theory with a field and Allen–Feldman sums in our DFT code (100 atoms): 541 s on 16 vCPUs (AMD EPYC)."]}